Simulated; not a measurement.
{"formula": "La2NiO4", "space_group": "Cmce", "property": "phonon spectrum", "method": {"name": "harmonic phonons by finite displacements in r²SCAN+U", "program": "Our DFT code for the forces and phonopy 4.13 for the interpolation, with our own scripts for the force constants and sums", "known_error": "In our tests of r²SCAN, 11 of 136 crystals with a measured structure had an imaginary mode, and in 7 crystals whose lowest mode was at 20i to 73i cm⁻¹, VASP's lay within 9 cm⁻¹ of it."}, "notes": ["The force constants are from frozen waves at 6 distinct wavevectors, on a superlattice that is at least 10 Å across.", "The LO–TO splitting is from Born charges and ε∞ found by perturbation theory in our DFT code with PBEsol+U, on the crystal as relaxed in PBEsol+U, so the longitudinal modes and the highest frequency are less sure than the rest.", "The zone's boundary is listed only where a wave doubles the cell.", "The dispersion's lines are in the reciprocal axes of the conventional cell, and run from Γ up to the wave that doubles the primitive cell. A point with * is interpolated, which is least sure for the lowest branches, and can make a real mode imaginary. At ζ = 0 the longitudinal modes have their shift for that direction.", "A negative frequency is an imaginary one.", "Wavevectors q are in the reciprocal axes of the conventional cell.", "The remaining notes are on the crystal's structure and ground state.", "In our tests on oxides of divalent Mn or Ni, the gap in r²SCAN with a U was mostly too narrow, by up to 1.8 eV.", "r²SCAN+U can choose the wrong magnetic order, or give one to a crystal that really has none."], "caution": "Some of these results are doubtful; see the notes after them.", "structure": {"cell": {"a": 5.475, "b": 12.445, "c": 5.609}, "sites": [["La", "8f", 0, 0.1366, 0.4873], ["Ni", "4a", 0, 0, 0], ["O", "8e", 0.25, 0.4866, 0.25], ["O", "8f", 0, 0.1778, 0.0526]], "relaxed_in": "r²SCAN+U (U = 2.4 eV on Ni)", "starting_structure": "a measured one from the Crystallography Open Database"}, "values": {"has_imaginary_modes": true, "most_imaginary_frequency_cm-1": -40, "most_imaginary_at": "q = (1, 0, 0)", "highest_frequency_cm-1": 691, "optical_frequencies_at_gamma_cm-1": [65, 77, 97, 104, 106, 116, 123, 134, 151, 158, 162, 163, 169, 174, 175, 209, 213, 214, 233, 238, 251, 273, 281, 303, 305, 322, 324, 339, 350, 361, 361, 392, 420, 495, 497, 517, 621, 634, 691], "frequencies_at_zone_boundary_cm-1": {"q = (1, 0, 0)": [-40, 61, 64, 75, 76, 107, 119, 124, 136, 136, 139, 139, 139, 145, 154, 162, 163, 168, 175, 227, 232, 237, 247, 248, 291, 292, 300, 322, 340, 342, 350, 354, 354, 400, 409, 472, 485, 517, 578, 621, 634, 691], "q = (1, 0, 1/2)": [50, 50, 55, 55, 89, 89, 113, 113, 118, 118, 135, 135, 155, 155, 167, 167, 191, 191, 213, 213, 250, 250, 268, 268, 286, 286, 301, 301, 308, 308, 361, 361, 382, 382, 444, 444, 503, 503, 573, 573, 685, 685], "q = (1/2, 1/2, 0)": [67, 67, 93, 93, 103, 103, 119, 119, 133, 133, 142, 142, 163, 163, 180, 180, 200, 200, 217, 217, 240, 240, 272, 272, 288, 288, 304, 304, 323, 323, 332, 332, 381, 381, 439, 439, 491, 491, 580, 580, 679, 679], "q = (1/2, 1/2, 1/2)": [71, 71, 77, 77, 91, 91, 97, 97, 129, 129, 147, 147, 160, 160, 179, 179, 195, 195, 240, 240, 256, 256, 263, 263, 303, 303, 312, 312, 322, 322, 353, 353, 369, 369, 453, 453, 490, 490, 623, 623, 636, 636], "q = (0, 0, 1/2)": [73, 73, 75, 75, 83, 83, 84, 84, 113, 113, 137, 137, 154, 154, 191, 191, 199, 199, 217, 217, 240, 240, 273, 273, 294, 294, 300, 300, 303, 303, 326, 326, 376, 376, 461, 461, 504, 504, 573, 573, 685, 685]}, "dispersion_cm-1": {"(ζ, 0, 0)": {"ζ = 0": [0, 0, 0, 65, 77, 97, 106, 116, 123, 134, 151, 158, 162, 163, 169, 174, 175, 207, 213, 214, 216, 233, 238, 251, 273, 281, 303, 305, 322, 339, 350, 361, 361, 392, 420, 440, 495, 497, 517, 634, 653, 691], "ζ = 1/2*": [55, 76, 87, 102, 103, 108, 108, 121, 127, 130, 139, 152, 158, 168, 183, 185, 197, 205, 210, 214, 240, 255, 266, 267, 287, 292, 292, 312, 313, 320, 328, 357, 372, 387, 415, 463, 476, 498, 580, 580, 679, 680], "ζ = 1": [-40, 61, 64, 75, 76, 107, 119, 124, 136, 136, 139, 139, 139, 145, 154, 162, 163, 168, 175, 227, 232, 237, 247, 248, 291, 292, 300, 322, 340, 342, 350, 354, 354, 400, 409, 472, 485, 517, 578, 621, 634, 691]}, "(0, ζ, 0)": {"ζ = 0": [0, 0, 0, 65, 77, 97, 104, 106, 116, 123, 134, 151, 159, 162, 163, 169, 174, 175, 209, 213, 214, 233, 251, 273, 281, 301, 305, 322, 324, 339, 350, 357, 361, 392, 420, 459, 495, 517, 566, 621, 634, 691], "ζ = 1/2*": [39, 42, 45, 66, 80, 96, 103, 112, 122, 128, 135, 146, 151, 153, 159, 162, 176, 177, 187, 216, 236, 237, 237, 274, 275, 293, 311, 323, 324, 346, 349, 353, 366, 394, 410, 466, 491, 517, 572, 621, 634, 691], "ζ = 1": [-40, 61, 64, 75, 76, 107, 119, 124, 136, 136, 139, 139, 139, 145, 154, 162, 163, 168, 175, 227, 232, 237, 247, 248, 291, 292, 300, 322, 340, 342, 350, 354, 354, 400, 409, 472, 485, 517, 578, 621, 634, 691]}, "(0, 0, ζ)": {"ζ = 0": [0, 0, 0, 65, 77, 97, 104, 106, 116, 123, 134, 158, 160, 162, 163, 169, 175, 209, 209, 213, 214, 233, 238, 273, 281, 291, 303, 305, 322, 324, 339, 361, 361, 384, 420, 483, 495, 497, 517, 621, 669, 691], "ζ = 1/4*": [45, 53, 60, 71, 76, 91, 94, 105, 111, 115, 132, 151, 153, 162, 169, 183, 195, 204, 208, 224, 228, 231, 239, 277, 284, 293, 298, 314, 317, 319, 323, 346, 365, 389, 425, 488, 494, 501, 535, 607, 674, 690], "ζ = 1/2": [73, 73, 75, 75, 83, 83, 84, 84, 113, 113, 137, 137, 154, 154, 191, 191, 199, 199, 217, 217, 240, 240, 273, 273, 294, 294, 300, 300, 303, 303, 326, 326, 376, 376, 461, 461, 504, 504, 573, 573, 685, 685]}}, "density_of_states": {"bin_width_cm-1": 40, "percent_of_modes": [0, 8, 11, 13, 9, 8, 9, 9, 9, 4, 2, 3, 4, 1, 2, 2, 3, 2], "percent_imaginary": 0.1}, "mean_frequency_cm-1": null, "zero_point_energy_meV_per_atom": null, "vibrational_entropy_J_per_K_mol_atoms": null, "isochoric_heat_capacity_J_per_K_mol_atoms": null}, "ground_state": {"method": "r²SCAN+U", "program": "our DFT code", "energy_above_hull_meV_per_atom": 10, "magnetic_order": "antiferromagnetic"}, "notes_on_the_results": {"notes": ["There are imaginary modes at 1 of the 6 wavevectors that were calculated. The lowest calculated mode is 40i cm⁻¹ at the zone-boundary point q = (1, 0, 0). It has 69% of its kinetic energy on O and 31% on La, and moves the atoms mostly along a. O moves furthest. So the crystal would distort at 0 K, unless zero-point motion prevents it. Heat can make such a structure stable, which harmonic phonons can't show.", "The optical frequencies at Γ are without the shift of the longitudinal modes, which takes none above the highest.", "The sums over the modes don't count as values, since they need every mode to be real. With every imaginary mode taken as a real one of the same size, the sums over the zone give a mean frequency of 271 cm⁻¹, a zero-point energy of 50.4 meV per atom, and at 298 K an entropy of 25.5 and a heat capacity of 21.1 J/(K·mol of atoms).", "The forces are those of its calculated antiferromagnetic order at 0 K."]}, "run_times": {"this_property": ["Our DFT code, r²SCAN+U single point, 62 runs (spin-polarised): from 41 s (14 atoms, 128 k-points) to 4.0 min (28 atoms, 64 k-points) on 16 vCPUs, summing to 1.8 h.", "Our DFT code, PBEsol+U single point (14 atoms, 50 k-points, spin-polarised): 13 s on 4 vCPUs (AMD EPYC).", "Our DFT code, PBEsol+U single point (14 atoms, 200 k-points, spin-polarised): 20 s on 16 vCPUs (Intel Xeon).", "Our DFT code, PBEsol+U relaxation (14 atoms, 50 k-points, spin-polarised, 7 steps): 39 s on 16 vCPUs (Intel Xeon).", "Our DFT code, PBEsol+U single point with band energies, 2 runs (14 atoms, 200 k-points, spin-polarised): 15 s (bands at 10 k-points) and 81 s (bands at 87 k-points) on 16 vCPUs.", "Our DFT code, PBEsol+U DFPT permittivity and Born charges with their ground state (14 atoms, 48 k-points, 192-point k-mesh for the field's response in a reduced basis, spin-polarised): 2.3 min on 16 vCPUs (AMD EPYC).", "phonopy, phonon spectrum and thermal properties from given force constants (14 atoms): 10 s on 4 vCPUs (Intel Xeon).", "phonopy, phonon density of states from given force constants (14 atoms): 4 s on 4 vCPUs (Intel Xeon).", "phonopy, phonon dispersion from given force constants (14 atoms): 2 s on 4 vCPUs (Intel Xeon).", "Together these used 30 vCPU-hours."]}}